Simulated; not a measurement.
{"formula": "VO(SeO3)·H2O", "space_group": "P-1", "property": "refractive index and optical absorption", "method": {"name": "r²SCAN+U+rVV10 by independent particles, moved to HSE06's gap, without excitons, local fields, phonons or spin–orbit coupling", "program": "dft", "known_error": "We have no test on magnets, and in our tests on 54 other crystals with direct gaps over 1.2 eV, it missed the refractive index measured below the gap by 3% on average."}, "notes": ["In a magnet one shift for all transitions is crude, and those within an ion's own shell, which colour many such crystals, are missing. Local fields would lower the index and the absorption most for light polarised perpendicular to its layers. In our tests on four layered semiconductors, that index less the one within the layers was 0.2 to 0.6 too high, so a large birefringence may be half the real one, and a small one many times too small or of the wrong sign.", "The onsets share the error of HSE06's gap. In our tests on seven magnetic oxides of Ti or V, HSE06's gap was 0.9 to 2.2 eV wider than the measured one.", "The remaining notes are on the crystal's structure and ground state.", "r²SCAN+U+rVV10 can choose the wrong magnetic order, or give one to a crystal that really has none.", "A U can give moments to a compound with one d electron that really has none, as it does the metal SrVO₃, and VO₂, whose ions really pair."], "caution": "The crystal's structure or ground state is in some doubt; see the notes after the results.", "structure": {"cell": {"a": 5.813, "b": 6.063, "c": 6.291, "alpha": 93.62, "beta": 101.24, "gamma": 116.15}, "sites": [["V", "2i", 0.2273, 0.2092, 0.1891], ["H", "2i", 0.312, 0.7973, 0.0496], ["H", "2i", 0.4777, 0.8892, 0.2939], ["Se", "2i", 0.1522, 0.308, 0.6596], ["O", "2i", 0.1105, 0.4016, 0.2103], ["O", "2i", 0.1273, 0.1111, 0.8585], ["O", "2i", 0.307, 0.1918, 0.5129], ["O", "2i", 0.3611, 0.92, 0.1788], ["O", "2i", 0.3976, 0.5776, 0.8065]], "relaxed_in": "r²SCAN+U+rVV10 (U = 1 eV on V)", "starting_structure": "a calculated one from the Materials Project"}, "values": {"refractive_index_at_long_wavelengths": 1.9, "electronic_permittivity": 3.61, "refractive_index_at_589_nm": 1.94, "refractive_index_at_589_nm_by_polarisation": {"at 43° from a": 1.84, "at 33° from c": 1.91, "at 22° from b": 2.05}, "birefringence_at_long_wavelengths": 0.198, "birefringence_at_589_nm": 0.21, "abbe_number": 33, "onset_of_direct_absorption_at_1_per_μm_eV": 3.87, "onset_above_band_gap_eV": 0.13, "onset_of_direct_absorption_at_10_per_μm_eV": 5.48, "direct_absorption_at_589_nm_per_μm": 0, "efficiency_of_an_ideal_solar_cell_0.5_μm_thick_by_direct_absorption_percent": 0.2}, "ground_state": {"method": "r²SCAN+U+rVV10", "program": "dft", "energy_above_hull_meV_per_atom": 7, "magnetic_order": "antiferromagnetic", "kind_of_order_is_decided_in_this_method": false}, "notes_on_the_results": {"notes": ["Every transition is moved up by 1.53 eV, which makes the least direct gap 3.76 eV, as in HSE06. That is also its band gap, to within 0.02 eV.", "The transition across r²SCAN+U+rVV10's least direct gap is forbidden or nearly so: its Kane energy 2|p|²/m is under 0.01 eV. The first transition at that point whose mean Kane energy is 1 eV or more lies 2.30 eV higher.", "Some polarisation reaches 1 per μm at 3.83 eV, and at 5.30 eV all of them do, a spread of 1.47 eV.", "Up to 11 eV, the mean ε₂, smoothed, has peaks of 0.21 at 4.0 eV and 5.2 at 8.4 eV.", "The remaining notes are on the crystal's structure and ground state.", "The magnetic order is undecided, since the lowest states are too close to rank with confidence.", "The gap depends on the order: in r²SCAN+U+rVV10 and on the same k-points, another state, with a net moment of 1.0 μB per formula unit, has a gap that is 0.19 eV narrower."]}, "run_times": {"this_property": ["HSE06 single point with band energies (36 atoms, 24 k-points, bands at 2 k-points, spin-polarised): 9.8 min on 16 vCPUs (Intel Xeon).", "r²SCAN+U+rVV10 single point with independent-particle optics, 2 runs (36 atoms, 108 k-points, spin-polarised): 1.7 min (1 k-point for the optics, 68 empty bands) and 50 min (111 empty bands) on 16 vCPUs.", "Together these used 17 vCPU-hours."]}}